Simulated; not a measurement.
{"formula": "BaY2O4", "space_group": "Pnma", "property": "core-level shift in X-ray photoemission", "of": {"line": "Ba 3d", "reference": "barium, in space group 229"}, "method": {"name": "r²SCAN without spin–orbit coupling, with a core electron taken out of one atom in a supercell of 84 atoms, and the valence electrons relaxed (ΔSCF). Our own script subtracts the reference crystal's result", "program": "VASP 6.6.1, with our DFT code and pydefect 0.10.1 for a charged supercell's images", "known_error": "In our tests on 16 lines of oxides with a gap, 11 shifts were 0.4 to 1.5 eV above the measured ones, by 1.1 on average, and the others, which were Ti's and those of the narrow-gap Bi₂O₂Se, were up to 0.8 below them."}, "notes": ["The hole leaves the supercell charged. The screening part includes a correction of +0.46 eV for its periodic images, with the electrons' permittivity of 4.0 to 4.1 that our DFT code gives in r²SCAN.", "Counted from the valence band's top, as the known error's measurements of such crystals are too, a shift tells as much of that top as of the atom's charge. Counted from the Fermi level, as most spectra are, the line would lie higher by up to that top's real distance from the conduction band. The top is r²SCAN's, whose error differs between kinds of state, so a small shift between two crystals with unlike tops may be the functional's.", "A positive shift is a higher binding energy than the reference's. The initial-state part is from the level's depth in the ground state, and the screening part is positive where the hole is screened less well than in the reference. Satellites, vibrations and surfaces are left out.", "The level's depth is from the crystal's own cell, and the screening part from two runs of the supercell with the same settings, with the hole and without. There the hole's atom is a species of its own, and the others may have softer PAW files.", "The reference was calculated at its measured structure.", "The remaining notes are on the crystal's structure and ground state.", "The gap in r²SCAN is typically 20 to 30% too narrow, by our tests."], "caution": "The crystal's structure or ground state is in some doubt; see the notes after the results.", "structure": {"cell": {"a": 10.412, "b": 3.455, "c": 12.127}, "sites": [["Ba", "4c", 0.2468, 0.25, 0.1491], ["Y", "4c", 0.0735, 0.25, 0.3889], ["Y", "4c", 0.078, 0.25, 0.8911], ["O", "4c", 0.0709, 0.25, 0.5742], ["O", "4c", 0.2906, 0.25, 0.8405], ["O", "4c", 0.384, 0.25, 0.5183], ["O", "4c", 0.4813, 0.25, 0.283]], "relaxed_in": "r²SCAN", "starting_structure": "a calculated one from the Materials Project"}, "values": {"binding_energy_from_the_valence_band_top_eV": 777.84, "binding_energy_shift_eV": -2.66, "initial_state_part_eV": -4.39, "screening_part_eV": 1.73, "counted_from": "the valence band's top", "reference_counted_from": "the Fermi level"}, "ground_state": {"method": "r²SCAN", "program": "our DFT code", "energy_above_hull_meV_per_atom": 0, "magnetic_order": "none"}, "notes_on_the_results": {"notes": ["The remaining notes are on the crystal's structure and ground state.", "Learned potentials relaxed some other structures of this formula and put them higher, and DFT didn't calculate them, so one may still be lower."]}, "run_times": {"this_property": ["Our DFT code, r²SCAN DFPT permittivity and Born charges with their ground state (28 atoms, 24 k-points, 24-point k-mesh for the density and further k-points of its own for the field's response): 86 s on 4 vCPUs (Intel Xeon 6975P-C).", "pydefect, image-charge correction: 2 s on 4 vCPUs (AMD EPYC).", "Its runs, timed or not, include those on its reference."]}}